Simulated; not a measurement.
{"formula": "Sr3Lu4O9", "space_group": "R32", "property": "Seebeck coefficient against doping and temperature", "of": {"carriers": "holes"}, "method": {"name": "Boltzmann equation at a constant relaxation time, on r²SCAN's bands with spin–orbit coupling", "program": "The DFT code and BoltzTraP2 26.3.1", "known_error": "In our only tests with gaps over 1 eV in r²SCAN, on three oxides and TiCoSb, whose gaps reach 2.2 eV, it fell short of all 14 measured coefficients, typically by a third. Our checks add no k-points between the lines that a note describes, so a value can occasionally be off by several times what they show, above all where many bands cross near an edge, as in a supercell."}, "notes": ["r²SCAN puts lutetium's filled 4f level too high, which may make the holes too heavy. In our tests on 66 wide-gap oxides of Lu, their conductivity mass in r²SCAN was typically 1.5 times that on HSE06's bands, and in 20 it was over twice that.", "Each mass is that of one parabolic band with as many holes and the same conductivity or Seebeck coefficient.", "The values without an axis are for grains of all orientations side by side.", "While one sign of carrier conducts, the coefficient depends on how the relaxation time changes with energy, and not on its length. The second set of values has scattering in proportion to the density of states, which in doped crystals missed measurements by more, nearly always falling short, and sometimes had the wrong sign.", "Doping only moves the Fermi level in the static crystal's bands, which is crude at 10²¹ per cm³. Phonon drag and polarons are left out, and whether the crystal can be so doped or so heated isn't calculated.", "The remaining notes are on the crystal's structure and ground state.", "The gap in r²SCAN is typically 20 to 30% too narrow, by our tests."], "caution": "Some of these results are doubtful; see the notes after them.", "values": {"net_doping_per_cm3": [1e+18, 1e+19, 1e+20, 1e+21], "seebeck_coefficient_microvolt_per_K": {"300 K": [710, 512, 318, 145], "600 K": [807, 608, 411, 218], "900 K": [850, 652, 454, 258]}, "seebeck_coefficient_with_scattering_by_density_of_states_microvolt_per_K": {"300 K": [600, 402, 207, 37], "600 K": [722, 524, 326, 139], "900 K": [788, 590, 392, 200]}, "seebeck_coefficient_by_axis_microvolt_per_K": {"a": {"300 K": [745, 547, 352, 169], "600 K": [818, 619, 421, 224], "900 K": [851, 652, 454, 256]}, "c": {"300 K": [682, 484, 291, 120], "600 K": [794, 596, 399, 210], "900 K": [850, 652, 454, 260]}}, "conductivity_over_relaxation_time_1e18_per_ohm_m_s": {"300 K": [0.004, 0.04, 0.38, 2.8], "600 K": [0.002, 0.02, 0.19, 1.7], "900 K": [0.0014, 0.014, 0.14, 1.3]}, "conductivity_over_relaxation_time_by_axis_1e18_per_ohm_m_s": {"a": {"300 K": [0.0027, 0.027, 0.26, 2.2], "600 K": [0.0016, 0.016, 0.16, 1.4], "900 K": [0.0012, 0.012, 0.11, 1.1]}, "c": {"300 K": [0.0067, 0.067, 0.62, 4.0], "600 K": [0.0028, 0.028, 0.27, 2.3], "900 K": [0.0019, 0.019, 0.19, 1.8]}}, "fermi_level_below_the_valence_band_top_eV": {"300 K": [-0.15, -0.09, -0.03, 0.04], "600 K": [-0.38, -0.26, -0.14, -0.02], "900 K": [-0.63, -0.45, -0.27, -0.08]}, "conductivity_mass_in_electron_masses": {"300 K": [7.0, 7.1, 7.4, 10], "600 K": [14, 14, 14, 16], "900 K": [20, 20, 20, 21]}, "seebeck_mass_in_electron_masses": {"300 K": [5.3, 5.4, 5.5, 5.8], "600 K": [5.7, 5.7, 5.7, 5.6], "900 K": [5.3, 5.3, 5.3, 5.2]}, "highest_power_factor_over_relaxation_time_1e10_W_per_m_K2_s": {"300 K": 6.2, "600 K": 8.2, "900 K": 8.7}, "doping_at_that_power_factor_per_cm3": {"300 K": 6e+20, "600 K": 1e+21, "900 K": 1e+21}, "seebeck_coefficient_at_that_power_factor_microvolt_per_K": {"300 K": 178, "600 K": 218, "900 K": 258}, "gap_of_these_bands_eV": 3.34}, "structure": {"cell": {"a": 5.865, "c": 24.673}, "sites": [["Sr", "3a", 0, 0, 0], ["Sr", "6c", 0, 0, 0.4133], ["Lu", "6c", 0, 0, 0.1558], ["Lu", "6c", 0, 0, 0.2816], ["O", "9d", 0.5832, 0, 0], ["O", "18f", 0.0135, 0.4187, 0.4435]], "relaxed_in": "r²SCAN", "starting_structure": "a calculated one from the Open Quantum Materials Database"}, "ground_state": {"method": "r²SCAN", "program": "dft", "energy_above_hull_meV_per_atom": 68, "magnetic_order": "none"}, "notes_on_the_results": {"notes": ["The holes are so heavy that they may hop rather than move in bands, which the calculation assumes.", "The bands have a gap of 3.34 eV, against a gap of 3.52 eV without spin–orbit coupling.", "Within 0.3 eV of their top, the valence bands have maxima at Γ (one valley), at the zone-boundary point k = (0, 0, 1.5) (one valley, in one spin–orbit branch, 0.07 eV lower), at a point near k = (0, 0, 0.33) (2 valleys, in one spin–orbit branch, 0.14 eV lower), at the zone-boundary point k = (0, 0.5, 1) (one valley, in one spin–orbit branch, 0.18 eV lower) and further off at other points. Here k is in the reciprocal axes of the conventional cell. Valleys with a barrier of under 15 meV between them count as one. Where the coupling parts the spins, a valley that is named for a point may lie beside it. Where two bands cross, the interpolation can make the crossing look like a valley.", "The sums count the calculated bands' states within 1.2 eV of the band edges, with BoltzTraP2's limit on the Fermi function's argument (fd._FD_XMAX) set to 60. For the second set, our script finds the mean squared velocity at each energy in bins of 0.005 meV, on up to eight randomly shifted k-meshes.", "BoltzTraP2 interpolated the bands from 214 k-points that symmetry leaves distinct, and misses further points near the edges by about 1 meV. The crystal's lattice planes lie up to 8.2 Å apart, so each k-point near a band edge was put on a line of 16 across the zone, at right angles to those planes. As a check, the sums were repeated with lines of half as many, and with a Fourier series that is smoother from one line to the next, each time with other random shifts. That changes the given tables of Seebeck coefficients and conductivities by 3% or less, with a coefficient's size taken as at least 86 μV/K and at most 500.", "The highest power factor is sought among the dopings of 10¹⁷ to 10²¹ per cm³ that give the coefficient the carriers' own sign, and leave the Fermi level within 0.5 eV of the gap. At 600 and 900 K it is still rising at one of those limits.", "The remaining notes are on the crystal's structure and ground state.", "Another structure of this formula, one built by analogy with a form of Ba₃Lu₄O₉, in space group R3, lies 15 meV per atom below the crystal."]}, "run_times": {"this_property": ["r²SCAN+SOC single point with band energies, 3 runs (16 atoms, 49 k-points): from 18 s (bands at 12 k-points) to 29 s (bands at 28 k-points) on 16 vCPUs (AMD EPYC), summing to 66 s.", "r²SCAN+SOC single point with band energies (16 atoms, 49 k-points, bands at 164 k-points): 1.9 min on 16 vCPUs (Intel Xeon).", "BoltzTraP2, band interpolation and Boltzmann transport, 3 runs (16 atoms, 38 bands): from 48 s to 63 s (both of those: 214 irreducible k-points) on 4 vCPUs (AMD EPYC), summing to 2.8 min.", "BoltzTraP2, band interpolation and search for valleys (16 atoms, 38 bands, 56 irreducible k-points): 2 s on 4 vCPUs (AMD EPYC).", "Together these used 58 vCPU-minutes."]}}